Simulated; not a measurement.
{"formula": "Cu2CdGeTe4", "space_group": "I-42m", "property": "point defect", "of": {"defect": "interstitial H"}, "method": {"name": "HSE06 supercell at one k-point, with the atoms held where r²SCAN+rVV10 left them after a search in PBEsol, and corrected for its size", "program": "VASP 6.6.1, with our DFT code for the band gap and the permittivities, and pydefect 0.10.1 for the correction", "known_error": "Hydrogen's levels were 0.09 eV from measured ones on average in eight semiconductors."}, "notes": ["Charges from +1 to −1 were calculated, in a supercell of 48 atoms whose images lie 11.4 Å apart. There, at one mean-value k-point, away from Γ, VASP relaxed eleven defect structures with PBEsol, and then, with r²SCAN+rVV10, the best at each charge that the defect held. A relaxation stops, often at its first step in the second functional, once it is predicted to gain under 4 meV more in the first or 8 meV in the second, and that gain is counted. One that runs out of steps may have up to 50 meV left. The size correction (after Kumagai and Oba) uses a static permittivity of 13.0 to 13.9 by axis, from our DFT code's perturbation theory with r²SCAN. That functional gives this crystal a direct gap of only 0.22 eV, so the permittivity is a rough one, from a coarse k-mesh that avoids the points of high symmetry.", "Only its likeliest places were calculated, so a lower one may have been missed. Only the nearest neighbours are listed, so longer bonds may be left out.", "A shallow level's depth isn't the hybrid's own, since the model takes its mass and permittivity from the study in r²SCAN.", "The remaining notes are on the crystal's structure and ground state.", "r²SCAN+rVV10 puts Cu's and Ag's filled d levels too high, so such a compound's gap is typically 0.6 to 1.1 eV too narrow, and can close.", "With spin–orbit coupling a gap in r²SCAN+rVV10 is usually too narrow, so it needn't be nearer the real one than the gap without."], "structure": {"cell": {"a": 6.151, "c": 11.914}, "sites": [["Cu", "4d", 0, 0.5, 0.25], ["Cd", "2a", 0, 0, 0], ["Ge", "2b", 0, 0, 0.5], ["Te", "8i", 0.2359, 0.2359, 0.3623]], "relaxed_in": "r²SCAN+rVV10", "starting_structure": "a calculated one from the Materials Project"}, "values": {"host_band_gap_eV": 0.68, "stable_charges": [1, 0], "transition_levels": [{"charges": "+1/0", "above_valence_band_eV": 0.67, "below_conduction_band_eV": 0.02, "kind": "shallow donor"}]}, "ground_state": {"method": "r²SCAN+rVV10", "program": "our DFT code", "energy_above_hull_meV_per_atom": 13, "magnetic_order": "none"}, "notes_on_the_results": {"notes": ["VASP then ran HSE06 on three of the defect's structures and on the perfect cell, with the atoms held. Those are the states that were stable in r²SCAN or might become so, and the hybrid hasn't tested any other charge. The valence-band top is the perfect cell's highest level, moved by r²SCAN's step from its k-point to the true top, and the gap of 0.7 eV is HSE06's by our DFT code. Spin–orbit coupling is left out, and may narrow that gap by up to a few tenths of an eV.", "As the Fermi level rises through the gap, the defect's charge goes from +1 to 0. (+1/0) is shallow: no deeper state of its electron was found, and a hydrogen-like model with a calculated band mass of 0.21 free-electron masses binds it by roughly 0.016 eV. No negative state was found to be stable in the gap (though the crossing (+1/−1) lies only 0.08 eV inside the conduction band).", "Counting from the valence-band top, the study from r²SCAN+rVV10's energies, in the same gap, has (+1/0) shallow, about 0.016 eV from the conduction-band bottom by a hydrogen-like model.", "At a charge of +1, it has 1 Cu at 1.73 Å and 1 Te at 1.76 Å."]}, "run_times": {"this_property": ["Our DFT code, r²SCAN single point, 2 runs (8 atoms): 18 s (75 k-points) and 19 s (200 k-points) on 4 vCPUs (Intel Xeon).", "Our DFT code, r²SCAN single point with band energies, 5 runs (8 atoms): from 10 s (5×5×5 k-mesh, bands at 7 k-points) to 24 s (75 k-points, bands at 4 k-points) on 4 vCPUs, summing to 88 s.", "Our DFT code, HSE06 single point with band energies, 2 runs (8 atoms, 75 k-points): 49 s (bands at 3 k-points) and 61 s (bands at 1 k-point) on 16 vCPUs.", "Our DFT code, HSE06 single point (8 atoms, 75 k-points): 29 s on 16 vCPUs (AMD EPYC).", "Our DFT code, r²SCAN DFPT permittivity and Born charges with their ground state (8 atoms, 32 k-points): 5.6 min on 4 vCPUs (AMD EPYC 9R45).", "Our DFT code, r²SCAN DFPT Γ-point phonons with their ground state (8 atoms, 32 k-points): 66 min on 4 vCPUs (AMD EPYC 7R43).", "pydefect, finite-size charge corrections, 13 runs: 2 to 3 s each on 4 vCPUs, summing to 31 s.", "Its runs, timed or not, include those on the perfect crystal, and the semilocal search for the defect's structures."]}}